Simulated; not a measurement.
{"formula": "GaAl3N4", "space_group": "P-43m", "property": "vacancy", "of": {"defect": "Al vacancy", "charge": 0}, "method": {"name": "r²SCAN supercell, relaxed in a fixed cell", "program": "dft", "known_error": "In 25 pure metals the vacancy's energy was 0.3 eV from the measured one on average and up to 1.1 eV off, and five vacancies other than O's in compounds with a gap were 0.2 to 1.1 eV too low; no alloy or metallic compound was checked, and of magnetic compounds only two oxides, whose O vacancies were 0.3 and 0.9 eV too high."}, "notes": ["It is in a supercell of 96 atoms that repeats every 10.8 Å.", "In the compound the chemical potential of Al is at most its element's, and wherever it is lower, the vacancy costs less by as much.", "Only the neutral defect was calculated, though in a crystal with a gap a charged one may cost less.", "The remaining notes are on the crystal's structure and ground state.", "The gap in r²SCAN is typically 20 to 30% too narrow, by our tests."], "caution": "Some of these results are doubtful; see the notes after them.", "values": {"formation_energy_with_its_atom_put_in_its_element_eV": 9.4, "the_same_with_no_atom_moved_eV": 10.16, "element_as": "fcc Al (space group Fm-3m)", "change_of_net_moment_muB": 3.0}, "structure": {"cell": {"a": 4.401}, "sites": [["Ga", "1a", 0, 0, 0], ["Al", "3c", 0, 0.5, 0.5], ["N", "4e", 0.2555, 0.2555, 0.2555]], "relaxed_in": "r²SCAN", "starting_structure": "a calculated one from the Open Quantum Materials Database"}, "ground_state": {"method": "r²SCAN", "program": "dft", "energy_above_hull_meV_per_atom": 20, "magnetic_order": "none"}, "notes_on_the_results": {"notes": ["Relaxing moves the nearest atoms: 4 N by 0.22 Å outwards.", "The crystal's gap in r²SCAN is 4.00 eV, and the vacancy leaves 1.0 electrons in it, about 0.5 eV above the valence band, and 3.0 empty states in it, about 1.6 eV above the valence band.", "Many real oxides, nitrides and halides trap a hole on one or two anions beside a cation's vacancy, and a functional without exact exchange tends to spread it. So such a vacancy's empty levels may lie much deeper in the gap, and nothing here shows that it is a shallow acceptor.", "A learned potential (PET-OMat) gave DFT its first guess, and found no other low minimum by pushing the atoms around this vacancy. Three further starting structures for DFT had a new bond between two of the vacancy's anions, or one anion moved into the empty site. Those gave no clearly lower form. Also relaxed: the same site from a starting structure with an anion in the empty site, 2.49 eV higher (its largest move is N's 2.01 Å, its shortest new contact is N–N at 1.47 Å and its highest filled level lies about 1.2 eV above the valence band); the same site from a starting structure with bonded anions, 2.98 eV higher (its largest move is N's 0.95 Å, its shortest new contact is N–N at 1.39 Å and its highest filled level lies about 1.5 eV above the valence band).", "The remaining notes are on the crystal's structure and ground state.", "Another structure of this formula, one from Alexandria in space group Pmn2_1, lies 18 meV per atom below the crystal."]}, "run_times": {"this_property": ["The learned potential PET-OMat, relaxations of a supercell with a vacancy (95 atoms, 1 defect position): 37 s on 16 vCPUs (AMD EPYC).", "r²SCAN relaxation in a fixed cell, 9 runs (6 k-points): from 19 s (96 atoms, 4 steps) to 44 s (95 atoms, 14 steps) on 16 vCPUs (AMD EPYC), summing to 5.0 min.", "r²SCAN single point, 12 runs (95 atoms, spin-polarised): from 22 s (6 k-points) to 88 s (3×3×3 k-mesh) on 16 vCPUs (AMD EPYC), summing to 6.6 min.", "r²SCAN single point, 2 runs (8 atoms): 6 s (72 k-points) and 12 s (324 k-points) on 4 vCPUs (AMD EPYC).", "Together these used 3.3 vCPU-hours.", "Its runs, timed or not, include those on the perfect crystal, but not any shared ones behind its element's energy."]}}